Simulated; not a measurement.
{"title": "A matched pair for the selective deposition of Ru: Ru(EtCp)₂, with Hthd as the inhibitor, on Ru(0001) and on SiOCH", "precursor": "Ru(EtCp)₂ [bis(ethylcyclopentadienyl)ruthenium]", "inhibitor": "Hthd [2,2,6,6-tetramethyl-3,5-heptanedione (enol)]", "co-reactant": "H₂ [hydrogen]", "series": ["Selective deposition: Ru(EtCp)₂ [bis(ethylcyclopentadienyl)ruthenium], after each inhibitor, on two surfaces. The first is bare Ru(0001), and the second is methylated amorphous SiO₂ (a model of SiOCH), with 2.8 Si–CH₃ and 1.4 OH per nm²"], "method": "Plane-wave PAW DFT, on periodic slabs. Learned potentials quenched any glass and proposed the poses and paths, and r²SCAN+rVV10 refined the lowest, so it gives the structures, bond lengths and charges. The other functionals' energies are single points on those structures, with hybrids only where the slab has a gap. A lower pose or path may exist, and only a few sorts of first reaction were searched. On a layer those were up to three sorts at what is left of the surface, and one attack on the inhibitor.", "known_errors": "Such calculations failed our test of whether they predict a measured selectivity. A kinetic rule, which we fixed beforehand, turned their energies into a call of growth on one surface, on the other, or with no selectivity. It was right for 22 of 50 published cases (44%), where always saying “no selectivity” is right for 25. Of the 25 selective cases it got 6 and had 3 backwards, and it called 9 of the other 25 selective. Where all the functionals agreed it was right for 19 of 38. On 24 further cases it got 11, as does that same guess. This tests the slabs, the energies and that rule together, and says nothing of any one energy's accuracy. The simpler comparisons of rates that are given here weren't tested themselves, and neither they nor the methods' agreement should be read as a forecast of whether or where a film grows. Each surface is one small, ideal patch, which is taken to stay as it is. A rate is that of the most reactive site that was found, however scarce, so a face with few such sites can seem as reactive as one with many. Steps, grain boundaries, dirt, later reactions, the precursor's decomposition in the gas and the growth of nuclei are left out, so a ratio of first steps' rates isn't a film's selectivity. This method's transition states missed our check against measurements: r²SCAN+rVV10 put 18 of 19, mostly of small molecules on silicon and metals, lower against the gas than experiments do, and was off by 0.38 eV on average (76% of their mean size, or 3.7 decades in a rate at 250 °C), and rev-vdW-DF2 by 0.30 eV (59%). A second check judged r²SCAN+rVV10's mean errors by pass marks that we fixed beforehand. Its measurements are mostly of small molecules, and its desorptions mostly of weakly bound ones, near 200 K. The 55 free-energy barriers to desorption from metals were 22% off, mostly too high, which passes, but is no better than guessing one value for all (rev-vdW-DF2 was 30% off, mostly too low, and misses). Without Au and Ag r²SCAN+rVV10's error is 32%, which would miss. The 31 on bare oxides and graphite were 18% off, which passes (rev-vdW-DF2 was 29% off, and misses). The 20 prefactors of desorption were 1.5 decades off, mostly too high, which only just passes, but is no better than guessing one value for all. The 16 free-energy barriers to a first reaction on metals were 26% off, mostly too low, which misses (rev-vdW-DF2 was 26% off, mostly too low, and misses). The 14 free-energy barriers to a layer's decomposition on metals were 51% off, mostly too high, which misses, and is no better than guessing one value for all (rev-vdW-DF2 was 50% off, and misses). The worst was four times too high, in a perfect layer that left its fragments no free site, and 3 more layers gave no value. The 10 chances that a precursor reacts at a collision were 4.2 decades off, too high in 8, which misses, and is no better than guessing one value for all (rev-vdW-DF2 was 4.0 decades off, too high in 8, and misses). About half of those references are our estimates from the dose that saturates a face, whereas the calculation is for its best site. The 12 chances that H₂ or CH₄ reacts at a collision with a metal were 1.6 decades off, too high in 12, which passes (rev-vdW-DF2 was 1.0 decades off, too high in 10, and passes). The 43 full layers' densities were 27% off, which misses. On metals the outcome was right for 42 of 43 molecules that react on heating, and 18 of 27 that leave whole, which misses. Another 5 of its slowest cases hadn't ended. No rate was checked for a precursor of Mo, Ru or Hf, on a native oxide, or for any precursor on a layer. The SiOCH slab may not be in its lowest form. ", "definitions": "Energies are electronic ones, in eV, with no zero-point term. A binding energy, a top and a reaction energy count from the surface and the molecule apart, and are negative where they lie lower. A reaction's top is its highest saddle, or what stands in for one, and its products may lie higher still. Its barrier is that top above the whole molecule's bound state, as it's given. No barrier was searched between that state and the gas or a path's start, so the desorption barrier is taken as the binding's size. A reaction's values are those of the site where its path was followed, and its product may lie lower at another. A table of the fastest reaction's rates takes each method's own fastest at each temperature. But on a layer each reaction's way in from the gas was followed too, and gives the top where it's the harder step. A layer's loss counts from the intact layer, with any co-reactant apart. It's that of one of the better-held molecules, so a weaker one may go sooner, and the last ones later. A method that has no value for it is given r²SCAN+rVV10's in the fates. Those and the uptakes are a freshly dosed layer's, before any co-reactant. A star marks what is bound to the surface, and ·H a molecule or ligand that has taken up a hydrogen.", "rates": {"about": "Rates are by transition-state theory, from each named method's energies on r²SCAN+rVV10's structures, with a value for each temperature. The spread is the range of the methods' logarithms. rev-vdW-DF2 and optB88-vdW are close kin, so their agreement shows little. Gases are ideal, with their translation, rigid rotation, symmetry number and spin. Calculated vibrations are r²SCAN+rVV10's harmonic ones, of the whole molecule and of the surface's light atoms that it engages. A small imaginary one counts as real, and any under 50 cm⁻¹ is raised to that. Estimated vibrations come from a rule of ours, which turns a gas's rigid motions into soft vibrations and is fitted to calculated ones, so their prefactors are only typical ones. On 919 calculated states, most of them outside that fit, it misses the free energy's thermal part by 12% on average (about 13-fold in a rate at 280 °C), and by far more with bulky ligands, so it's shifted to match a like calculated state where there is one. For a bulky precursor that is bonded or reacting on an insulator's layer, that shift instead comes from fits of ours to how tightly its structure is held, made on about 4,000 calculated states. With each face left out in turn, they miss those states' thermal part by 5% on average (about threefold in a rate at 250 °C). They're less sure in the most crowded states, and at a top that is no saddle. On a conductor's layer the same fits are used, and are less sure, since they were made on insulators. They're corrected there by half of their mean miss on the clean face, for that precursor or else for others. Every site is taken to cover 0.2 nm², to match the calculated one, to ignore its neighbours and to trap each molecule that strikes it while it's empty. Desorption follows from that by detailed balance. “At once” marks a constant over kT/h, about 10¹³ s⁻¹, where this theory fails and no spread is given. A reaction's rate is how fast an unreacted site is converted for good, if that were its only reaction. A product can fall back until its by-product leaves, or until a further step uses it up, which is assumed to take a second. Only the time that a site spends unreacted is counted, so a rate can exceed that step's. A layer's group that leaves as a molecule counts as lost only once it's in the gas. An H atom that splits off an arriving molecule on a metal is assumed not to return. The rate includes the wait for a molecule, so it can't exceed the collisions, and methods that all reach that limit may still differ on the barrier. Tunnelling, other conformers and a weakly bound molecule's free gliding are left out, so the spread isn't the whole error. These are single steps on an ideal face, and not rates of growth.", "celsius": [150, 250, 350], "pressures_Pa": {"precursor": 10, "inhibitor": 100, "co-reactant": 100}}, "surfaces": {"Ru(0001)": {"is": "bare Ru(0001)", "work_function_eV": {"r²SCAN+rVV10": 5.15}}, "SiOCH": {"is": "methylated amorphous SiO₂ (a model of SiOCH), with 2.8 Si–CH₃ and 1.4 OH per nm²", "note": "This is one patch of 1.5 nm² of one glass, whose sites differ from each other and from other patches'. It has strained small rings, and hollows about 5 Å deep. Its methyls are all on top, where a real low-k film also has them inside, and often pores.", "slab's_band_edges_from_the_vacuum_eV": {"r²SCAN+rVV10": {"highest_filled": -7.73, "lowest_empty": -1.43}, "HSE06-D3(BJ)": {"highest_filled": -8.57}}}}, "precursor_on_the_clean_surfaces": {"Ru(0001)": {"cell": "1.01 nm², 64 atoms before the gas, 3×3 k-points and 510 eV", "doubts": ["Some of these results are doubtful; see the notes after them."], "whole_molecule": {"held_by": "3 bonds between its Ru and the face's Ru and 5 bonds between its C and the face's Ru", "shortest_distances_Å": {"its Ru to the face's Ru": 2.56, "its C to the face's Ru": 2.14}, "its_most_stretched_bond": "Ru–C, by 114%", "bader_charge_of_the_bound_molecule_e": -0.38, "binding_energy_eV": {"r²SCAN+rVV10": -3.15, "rev-vdW-DF2": -2.7, "optB88-vdW": -2.62, "spread": "0.53 eV (17%)"}, "vibrations": "calculated", "desorption": {"log10_prefactor_per_second_at_250_C": 18.1, "log10_rate_constant_per_second": {"r²SCAN+rVV10": [-20.3, -13.0, -8.0], "rev-vdW-DF2": [-15.0, -8.6, -4.3], "optB88-vdW": [-14.0, -7.9, -3.7], "spread": [6.3, 5.1, 4.3]}}}, "fastest_reaction_by_r²SCAN+rVV10_at_250_C": {"equation": "Ru(EtCp)₂ → C₁₄H₁₇Ru* + H*, by C–H scission", "doubts": ["Its top is the highest structure on the lowest way through all that DFT's search calculated, and may be no true saddle.", "Some of these results are doubtful; see the notes after them."], "sort": "scission of one of its C–H bonds", "lengths_at_its_top_Å": {"C–H, parting": 1.44}, "bader_charge_of_the_gas's_atoms_at_its_end_e": -0.59, "barrier_eV": {"r²SCAN+rVV10": 0.21, "rev-vdW-DF2": 0.18, "optB88-vdW": 0.22, "spread": "0.04 eV (19%)"}, "reaction_energy_eV": {"r²SCAN+rVV10": -3.94, "rev-vdW-DF2": -3.44, "optB88-vdW": -3.31, "spread": "0.63 eV (16%)"}, "vibrations": "calculated", "log10_prefactor_per_second_at_250_C": 13.0, "notes_on_the_results": {"doubts": ["An approximate top stands in for its transition state, so its rate is rough.", "On its path the molecule comes near its periodic image, so the values include that contact."]}}, "log10_rate_of_the_fastest_reaction_per_site_per_second": {"r²SCAN+rVV10": [4.2, 4.1, 4.1], "rev-vdW-DF2": [4.2, 4.1, 4.1], "optB88-vdW": [4.2, 4.1, 4.1], "spread": [0.0, 0.0, 0.0]}, "other_reactions": [{"equation": "Ru(EtCp)₂ → Ru(EtCp)* + EtCp*", "no_result": "DFT followed it, but its top, its product or its rate was unsound, so its values are left out. As calculated it wasn't clearly faster than those that are given, though it might be."}], "notes_on_the_results": {"doubts": ["The bound molecule comes within 2.3 Å of its periodic image, so its energy includes that contact.", "The bound molecule has a bond far longer than in the gas (Ru–C, by 114%), so it's only loosely called whole. Its binding, and the barriers that count from it, are those of a molecule that has already opened or partly come apart."]}}, "SiOCH": {"cell": "1.45 nm², 109 atoms before the gas, 1×1 k-points and 540 eV", "whole_molecule": {"held_by": "no bond or hydrogen bond, going by distances", "shortest_distances_Å": {"its C to the face's H": 2.1}, "bader_charge_of_the_bound_molecule_e": 0.03, "binding_energy_eV": {"r²SCAN+rVV10": -0.84, "rev-vdW-DF2": -0.77, "optB88-vdW": -1.1, "HSE06-D3(BJ)": -0.97, "ωB97M-V": -0.9, "spread": "0.33 eV (39%)"}, "vibrations": "calculated", "desorption": {"log10_prefactor_per_second_at_250_C": 17.3, "log10_rate_constant_per_second": {"r²SCAN+rVV10": [8.6, 10.3, 11.4], "rev-vdW-DF2": [9.3, 10.9, 11.9], "optB88-vdW": [5.5, 7.8, 9.3], "HSE06-D3(BJ)": [7.0, 9.0, 10.3], "ωB97M-V": [7.8, 9.6, 10.8], "spread": [3.8, 3.1, 2.6]}}}, "fastest_reaction_by_r²SCAN+rVV10_at_250_C": {"equation": "O–H* + Ru(EtCp)₂ → O–Ru(EtCp)* + EtCpH", "doubts": ["Some of these results are doubtful; see the notes after them."], "sort": "exchange of its EtCp with the face's O–H", "lengths_at_its_top_Å": {"H–C, forming": 1.35, "Ru–O, forming": 2.17}, "barrier_eV": {"r²SCAN+rVV10": 2.02, "rev-vdW-DF2": 1.98, "optB88-vdW": 1.91, "HSE06-D3(BJ)": 2.21, "ωB97M-V": 2.35, "spread": "0.44 eV (22%)"}, "reaction_energy_with_the_by_product_in_the_gas_eV": {"r²SCAN+rVV10": 1.98, "rev-vdW-DF2": 1.89, "optB88-vdW": 1.57, "HSE06-D3(BJ)": 1.96, "ωB97M-V": 2.02, "spread": "0.45 eV (23%)"}, "desorption_barrier_of_the_by_product_eV": {"r²SCAN+rVV10": 1.73, "rev-vdW-DF2": 1.62, "optB88-vdW": 1.71, "HSE06-D3(BJ)": 1.57, "ωB97M-V": 1.57, "spread": "0.16 eV (9%)"}, "vibrations": "calculated", "log10_prefactor_per_second_at_250_C": 12.2, "notes_on_the_results": {"doubts": ["A stretch of its way has no located saddle, and a higher one may lie there."]}}, "log10_rate_of_the_fastest_reaction_per_site_per_second": {"r²SCAN+rVV10": [-18.6, -14.5, -11.5], "rev-vdW-DF2": [-17.8, -13.6, -10.9], "optB88-vdW": [-13.9, -10.6, -8.3], "HSE06-D3(BJ)": [-18.7, -14.3, -11.4], "ωB97M-V": [-19.5, -15.1, -12.5], "spread": [5.6, 4.5, 4.2]}}}, "inhibitor_on_the_clean_surfaces": {"Ru(0001)": {"cell": "1.57 nm², 100 atoms before the gas, 3×3 k-points and 540 eV", "whole_molecule": {"held_by": "3 bonds between its C and the face's Ru and 2 bonds between its O and the face's Ru", "shortest_distances_Å": {"its C to the face's Ru": 2.15, "its O to the face's Ru": 2.03}, "its_most_stretched_bond": "C–O, by 11%", "bader_charge_of_the_bound_molecule_e": -0.77, "binding_energy_eV": {"r²SCAN+rVV10": -2.46, "rev-vdW-DF2": -1.9, "optB88-vdW": -1.85, "spread": "0.61 eV (25%)"}, "vibrations": "calculated", "desorption": {"log10_prefactor_per_second_at_250_C": 20.3, "log10_rate_constant_per_second": {"r²SCAN+rVV10": [-10.0, -4.2, -0.3], "rev-vdW-DF2": [-3.3, 1.2, 4.3], "optB88-vdW": [-2.8, 1.7, 4.7], "spread": [7.2, 5.9, 5.0]}}}, "fastest_reaction_by_r²SCAN+rVV10_at_250_C": {"equation": "Hthd → C₁₁H₁₉O₂* + H*, by C–H scission", "doubts": ["Some of these results are doubtful; see the notes after them."], "sort": "scission of one of its C–H bonds", "lengths_at_its_top_Å": {"C–H, parting": 1.57}, "bader_charge_of_the_gas's_atoms_at_its_end_e": -1.23, "barrier_eV": {"r²SCAN+rVV10": 0.51, "rev-vdW-DF2": 0.46, "optB88-vdW": 0.55, "spread": "0.09 eV (18%)"}, "top_eV": {"r²SCAN+rVV10": -1.95, "rev-vdW-DF2": -1.43, "optB88-vdW": -1.3, "spread": "0.65 eV (33%)"}, "vibrations": "calculated", "log10_prefactor_per_second_at_250_C": 13.1, "notes_on_the_results": {"doubts": ["By r²SCAN+rVV10 at 250 °C its H could return within a second, so its rate holds only if that H is carried off.", "Its reaction energy is that of a lower form of the product, to which no way was calculated."]}}, "log10_rate_of_the_fastest_reaction_per_site_per_second": {"r²SCAN+rVV10": [5.3, 5.2, 5.2], "rev-vdW-DF2": [5.3, 5.2, 5.2], "optB88-vdW": [5.3, 5.2, 5.2], "spread": [0.0, 0.0, 0.0]}, "other_reactions": [{"equation": "Hthd → thd* + H*, by O–H scission", "doubts": ["Some of these results are doubtful; see the notes after them."], "notes_on_the_results": {"doubts": ["Its reaction energy is that of a lower form of the product, to which no way was calculated."]}}]}, "SiOCH": {"cell": "1.45 nm², 109 atoms before the gas, 1×1 k-points and 540 eV", "whole_molecule": {"held_by": "1 hydrogen bond between its O and the face's H", "shortest_distances_Å": {"its O to the face's H": 1.66}, "bader_charge_of_the_bound_molecule_e": 0.04, "binding_energy_eV": {"r²SCAN+rVV10": -1.08, "rev-vdW-DF2": -1.0, "optB88-vdW": -1.36, "HSE06-D3(BJ)": -1.16, "ωB97M-V": -1.15, "spread": "0.36 eV (33%)"}, "vibrations": "calculated", "desorption": {"log10_prefactor_per_second_at_250_C": 18.8, "log10_rate_constant_per_second": {"r²SCAN+rVV10": [7.3, 9.5, 11.0], "rev-vdW-DF2": [8.2, 10.3, 11.6], "optB88-vdW": [4.0, 6.8, 8.7], "HSE06-D3(BJ)": [6.4, 8.8, 10.4], "ωB97M-V": [6.5, 8.8, 10.4], "spread": [4.2, 3.5, 2.9]}}}, "fastest_reaction_by_r²SCAN+rVV10_at_250_C": {"equation": "OH* + Hthd → thd* + H₂O", "doubts": ["Some of these results are doubtful; see the notes after them."], "sort": "condensation of its O–H with the face's O–H group", "lengths_at_its_top_Å": {"O–H, parting": 1.81, "Si–O, parting": 2.0, "H–O, forming": 0.98, "Si–O, forming": 1.77}, "barrier_eV": {"r²SCAN+rVV10": 1.85, "rev-vdW-DF2": 1.93, "optB88-vdW": 1.96, "HSE06-D3(BJ)": 2.02, "ωB97M-V": 1.79, "spread": "0.23 eV (12%)"}, "top_eV": {"r²SCAN+rVV10": 0.77, "rev-vdW-DF2": 0.93, "optB88-vdW": 0.61, "HSE06-D3(BJ)": 0.86, "ωB97M-V": 0.64, "spread": "0.32 eV (42%)"}, "reaction_energy_with_the_by_product_in_the_gas_eV": {"r²SCAN+rVV10": -0.09, "rev-vdW-DF2": -0.03, "optB88-vdW": -0.35, "HSE06-D3(BJ)": -0.2, "ωB97M-V": -0.27, "spread": "0.32 eV"}, "vibrations": "calculated", "log10_prefactor_per_second_at_250_C": 11.8, "notes_on_the_results": {"doubts": ["Its saddle is that of one stage of the reaction, and wasn't joined to the reactants and the product, so a higher one may lie on the way."]}}, "log10_rate_of_the_fastest_reaction_per_site_per_second": {"r²SCAN+rVV10": [-12.7, -10.6, -9.3], "rev-vdW-DF2": [-14.5, -12.1, -10.5], "optB88-vdW": [-12.0, -9.0, -7.9], "HSE06-D3(BJ)": [-13.8, -11.5, -10.0], "ωB97M-V": [-11.1, -9.4, -8.2], "spread": [3.4, 3.1, 2.6]}, "other_reactions": [{"equation": "Hthd → thd* + H*, by O–H scission, opening one of the face's Si–O bonds", "notes_on_the_results": {"doubts": ["At 250 °C its product mostly falls back."]}}]}}, "inhibitor_layers": {"Ru(0001)": {"form": "a layer of C₁₁H₁₉O₂ from Hthd, held by C–Ru and O–Ru bonds (Hthd → C₁₁H₁₉O₂* + ½ H₂)", "molecules_in_the_cell": 3, "molecules_per_nm2": 1.9, "height_Å": 5.8, "bonds_to_the_face": {"O–Ru": {"for_each_molecule": 2.0, "mean_Å": 2.11}, "C–Ru": {"for_each_molecule": 2.0, "mean_Å": 2.19}}, "share_of_the_face_hidden_from_above": 0.95, "widest_opening_from_above_Å": 2.0, "widest_opening_with_one_missing_Å": 4.9, "energy_of_adding_the_first_eV": {"r²SCAN+rVV10": -2.43, "rev-vdW-DF2": -1.93, "optB88-vdW": -1.91, "spread": "0.52 eV (21%)"}, "loss_by_H₂": {"equation": "C₁₁H₁₉O₂* + H₂ → Hthd + H*", "doubts": ["Some of these results are doubtful; see the notes after them."], "top_eV": {"r²SCAN+rVV10": -0.11, "rev-vdW-DF2": 0.04, "optB88-vdW": 0.29, "spread": "0.40 eV (364%)"}, "note": "In r²SCAN+rVV10 its top is crossed far faster than this, and the rate is set by the escape of what leaves.", "reaction_energy_with_the_by_product_adsorbed_eV": {"r²SCAN+rVV10": -0.93, "rev-vdW-DF2": -0.74, "optB88-vdW": -0.55, "spread": "0.38 eV (41%)"}, "reaction_energy_with_the_by_product_in_the_gas_eV": {"r²SCAN+rVV10": 0.88, "rev-vdW-DF2": 0.47, "optB88-vdW": 0.84, "spread": "0.41 eV (47%)"}, "the_same_with_the_product_settled_to_a_lower_form_which_the_rates_do_not_use_eV": {"r²SCAN+rVV10": 0.68, "rev-vdW-DF2": 0.28, "optB88-vdW": 0.65, "spread": "0.40 eV (59%)"}, "vibrations": "calculated", "notes_on_the_results": {"doubts": ["The layer is crowded, in that its weakest molecule gains 1.6 eV less than a lone one in r²SCAN+rVV10. Any one molecule's loss can relieve that, so a fast loss may only thin the layer."]}}}, "SiOCH": {"no_layer": "No layer was built, since by r²SCAN+rVV10 the whole molecule leaves within a second even at 100 °C, and no reaction that was found would leave a lasting product within an hour at 1 kPa and up to 400 °C."}}, "precursor_on_a_full_layer": {"Ru(0001)": {"cell": "1.57 nm², with 196 atoms in the slab and its layer, 2×2 k-points and a cutoff of 540 eV", "not_searched": ["The clean face's reaction Ru(EtCp)₂ → Ru(EtCp)* + EtCp* wasn't searched here."], "whole_molecule": {"held_by": "no bond or hydrogen bond, going by distances", "shortest_distances_Å": {"its H to an inhibitor's H": 2.22}, "height_of_its_Ru_above_the_undisturbed_layer's_highest_heavy_atom_Å": 3.1, "bader_charge_of_the_bound_molecule_e": 0.0, "binding_energy_eV": {"r²SCAN+rVV10": -0.65, "rev-vdW-DF2": -0.56, "optB88-vdW": -0.81, "spread": "0.25 eV (38%)"}, "vibrations": "estimated", "desorption": {"log10_rate_constant_per_second": {"r²SCAN+rVV10": [11.8, "at once", "at once"], "rev-vdW-DF2": ["at once", "at once", "at once"], "optB88-vdW": [9.9, 11.5, 12.6]}}}, "fastest_reaction_by_r²SCAN+rVV10_at_250_C": {"equation": "Ru(EtCp)₂ → C₁₄H₁₇Ru* + H*, by C–H scission", "doubts": ["Some of these results are doubtful; see the notes after them."], "sort": "scission of one of its C–H bonds", "lengths_at_its_top_Å": {"C–H, parting": 1.73}, "barrier_eV": {"r²SCAN+rVV10": 1.64, "rev-vdW-DF2": 1.89, "optB88-vdW": 1.88, "spread": "0.25 eV (15%)"}, "reaction_energy_eV": {"r²SCAN+rVV10": 0.88, "rev-vdW-DF2": 1.26, "optB88-vdW": 0.99, "spread": "0.38 eV (43%)"}, "vibrations": "estimated", "log10_prefactor_per_second_at_250_C": 12.1, "notes_on_the_results": {"doubts": ["By r²SCAN+rVV10 at 250 °C its H could return within a second, so its rate holds only if that H is carried off.", "Its saddle wasn't followed down to the reactants and the products."]}}, "log10_rate_of_the_fastest_reaction_per_site_per_second": {"r²SCAN+rVV10": [-12.7, -10.7, -9.4], "rev-vdW-DF2": [-16.8, -14.1, -12.2], "optB88-vdW": [-13.7, -11.5, -10.0], "spread": [4.1, 3.4, 2.8]}}}, "precursor_on_a_layer_with_one_molecule_missing": {"Ru(0001)": {"cell": "1.57 nm², with 164 atoms in the slab and its layer, 2×2 k-points and a cutoff of 540 eV", "doubts": ["Some of these results are doubtful; see the notes after them."], "not_searched": ["No further reaction was searched, since in the learned potential the precursor reacts freely with the face itself."], "whole_molecule": {"held_by": "bonding of its Ru to the face's Ru, bonding of its H to the face's Ru and bonding of its C to the face's Ru", "shortest_distances_Å": {"its Ru to the face's Ru": 2.5}, "height_of_its_Ru_above_the_undisturbed_layer's_highest_heavy_atom_Å": -2.8, "bader_charge_of_the_bound_molecule_e": -0.18, "binding_energy_eV": {"r²SCAN+rVV10": -1.09, "rev-vdW-DF2": -0.8, "optB88-vdW": -1.1, "spread": "0.30 eV (28%)"}, "vibrations": "estimated", "desorption": {"log10_prefactor_per_second_at_250_C": 18.3, "log10_rate_constant_per_second": {"r²SCAN+rVV10": [5.1, 7.6, 9.3], "rev-vdW-DF2": [8.5, 10.4, 11.6], "optB88-vdW": [4.9, 7.5, 9.2], "spread": [3.6, 2.9, 2.4]}}}, "fastest_reaction_by_r²SCAN+rVV10_at_250_C": {"equation": "Ru(EtCp)₂ → C₁₄H₁₇Ru* + H*, by C–H scission", "doubts": ["Some of these results are doubtful; see the notes after them."], "sort": "scission of one of its C–H bonds", "lengths_at_its_top_Å": {"C–H, parting": 1.46}, "reaction_energy_eV": {"rev-vdW-DF2": -0.9, "optB88-vdW": -1.04}, "vibrations": "estimated", "log10_prefactor_per_second_at_250_C": 12.8, "notes_on_the_results": {"doubts": ["By r²SCAN+rVV10 at 250 °C its H could return within a second, so its rate holds only if that H is carried off.", "The search took the layer to a lower form. Relaxed alone in r²SCAN+rVV10, it lies 0.16 eV lower for the reaction's top and 0.16 eV lower for the products on the surface, and those energies count from it. No barrier to the layer's change was calculated."]}}, "notes_on_the_results": {"doubts": ["The search took the layer to a lower form. Relaxed alone in r²SCAN+rVV10, it lies 0.16 eV lower for the bound precursor, and that energy counts from it. No barrier to the layer's change was calculated."]}}}, "comparison": {"about": "These are calculated steps on ideal slabs, and no forecast of whether or where a film grows, even where the methods agree. A rule that we built on such steps called 22 of 50 published cases of selective deposition rightly (44%), where always saying “no selectivity” gets 25. What follows comes from the same states as the rates above. The precursor's uptake is how often an empty site gains it for at least a second. Where the bound molecule stays that long, every collision is assumed to count, less any that a calculated saddle before that state turns back. Otherwise it's the collisions times the chance of its likeliest reaction that leaves its central atom there. It has a range where a product can fall back or carry that atom off, or where the whole molecule, if it ignored its neighbours, would fill most sites but leaves within a second, as the further step that uses that state up takes a second or no time. Where r²SCAN+rVV10 has a by-product leave within that second, its calculated exit is the further step, and gives no range. By our own criterion the inhibitor stays where a lone molecule takes the layer's form within 100 s at 100 Pa, and then can't return to the gas within a second. A form that loses an H to a metal, or an acidic one to a bare metallic nitride's N or a metal's adsorbed O (whose hop to the metal is assumed), stays instead unless it's over 0.2 eV uphill in free energy, with that H adsorbed or gone as H₂ at 0.1 Pa, and always where we lack the H's energy. The layer is then taken to be complete, unless heat removes one of its molecules, or takes one over the top of a scission on a metal (other than a β hydrogen's), within a second, which may only thin it, and the precursor then has no rate. Nor has it where a form that wouldn't last crosses such a top, or loses one of two fragments other than H, sooner than it returns to the gas. Otherwise, where no form stays the surface is taken to be clean, though a few molecules may still break there, and where only another form does, whose layer wasn't calculated, the precursor has no rate. A layer is full by our own cut-off on what a further molecule gains, and a missing molecule's site is as it was before the inhibitor came. Further bonds, cross-links and reactions of a molecule's leftover ligands are left out, and only a few sorts of loss were searched. A form that has given off a by-product is assumed not to return, though on a hydroxylated oxide it might, by taking a neighbouring OH's proton.", "the_inhibitor's_fate": {"Ru(0001)": {"note": "These leave out its decomposition, which has no calculated rate.", "r²SCAN+rVV10": ["stays unless it decomposes", "stays but may not fill its layer", "stays but may not fill its layer"], "rev-vdW-DF2": ["stays but may not fill its layer", "stays but may not fill its layer", "stays but may not fill its layer"], "optB88-vdW": ["stays unless it decomposes", "stays but may not fill its layer", "stays but may not fill its layer"]}, "SiOCH": {"r²SCAN+rVV10": ["reacts too slowly to stay", "reacts too slowly to stay", "reacts too slowly to stay"], "rev-vdW-DF2": ["reacts too slowly to stay", "reacts too slowly to stay", "reacts too slowly to stay"], "optB88-vdW": ["reacts too slowly to stay", "reacts too slowly to stay", "reacts too slowly to stay"], "HSE06-D3(BJ)": ["reacts too slowly to stay", "reacts too slowly to stay", "reacts too slowly to stay"], "ωB97M-V": ["reacts too slowly to stay", "reacts too slowly to stay", "reacts too slowly to stay"]}}, "log10_of_the_precursor's_uptake_on_Ru(0001)_over_that_on_SiOCH": {"without the inhibitor": {"r²SCAN+rVV10": ["18.8 to 22.8", 18.6, 15.6], "rev-vdW-DF2": ["19.1 to 22.0", 17.8, 15.0], "optB88-vdW": ["14.4 to 18.1", 14.7, 12.4], "spread": [4.7, 3.9, 3.2]}}, "at_250_C": {"without the inhibitor": "By r²SCAN+rVV10, on Ru(0001) the precursor binds by 3.2 eV and stays, and is assumed to be taken up at every collision, which is an upper limit, as any barrier on its way in is left out. On Ru(0001) its bound state already has a bond far longer than in the gas, and so is partly reacted. On SiOCH the precursor is taken up by reacting (O–H* + Ru(EtCp)₂ → O–Ru(EtCp)* + EtCpH), at under 10^-10 s⁻¹. On SiOCH part of that reaction's way has no calculated top, so the rate may be too high. Its calculated uptake is at least tenfold faster on Ru(0001) by all 3 methods."}}, "run_times": {"about": "Measured hours of all the calculations that this pair draws on, most of which other records share. A card is a GPU.", "programs": ["dft", "dft", "PET-MAD-S 1.6.0", "dft-python", "simple-dftd3 1.7"], "r²SCAN+rVV10": {"core_hours": 2906.09, "card_hours": 0.3}, "rev-vdW-DF2": {"core_hours": 231.06}, "optB88-vdW": {"core_hours": 250.33}, "HSE06-D3(BJ)": {"core_hours": 0.14, "card_hours": 0.07}, "ωB97M-V": {"core_hours": 0.38, "card_hours": 0.16}, "searches, and other runs": {"core_hours": 599.19, "card_hours": 0.25}}}